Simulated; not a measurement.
{"material": "amorphous Be₀.₈Al₀.₂O₁.₁ on monolayer MoS₂", "family": "amorphous insulators on monolayer channels", "design": {"channel": "MoS2", "host": "Be", "guest": "Al", "share": 0.2, "nitrogen": 0}, "what": "one periodic stack of amorphous Be₀.₈Al₀.₂O₁.₁ and monolayer MoS₂, with two interfaces", "formula": "Al16Be64Mo12H8O92S24", "method": "A stack is periodic, with one perfect trigonal prismatic sheet of 12 formula units between the two faces of a film of the insulator. The film was melted and quenched alone by the learned potential PET-MAD, with every mass set to 25 u, and four hydrogens on each face, which extra anions balance (two H₂O in an oxide). Restraints kept it within 21 Å, the anions apart, and each hydrogen on an anion near its face. That potential, with D3's dispersion, laid the sheet on the film and set the stack's height. Then r²SCAN+rVV10 relaxed its atoms for up to about eight steps at Γ, and r²SCAN at one other k-point lined up the sheet and the film's middle by the potentials at their atoms. The insulator's edges are medians over 6 cells of the glass alone, which PET-MAD quenched and r²SCAN relaxed. They are from PBE0 with 1/ε∞ of exact exchange, in one snapshot of PET-MAD's zero-point and 300 K vibrations. The sheet is cut from the 2H crystal, as r²SCAN+rVV10 relaxes that. Its edges are the free sheet's in HSE06, each moved as spin–orbit coupling moves r²SCAN's. The code is our DFT code, but for the crystal, the spin–orbit shifts and the glass's ε∞, which are VASP's.", "check_against_measurements": {"summary": "This method failed its check, against 20 barriers for holes by photoemission on MoS₂ and WS₂ of one or more layers. A change of insulator was 1.31 eV off (root mean square), where 0.5 was allowed and predicting no change gives 1.28. The values were 1.0 eV off, and the worst, one each of TiO₂ and ZnO, 2.5 eV. Three changes of channel on silica were 0.95 eV off, against 0.57. Six conduction edges by internal photoemission were from 0.4 eV too low to 1.4 eV too high. These figures are from before hydrogen was tethered to the anions in the melt. The channel's gap, which the barrier for electrons subtracts, is unchecked, as are the density, the permittivity and the bonds.", "properties": {}}, "caveats": ["The barriers rest on the dipoles of the film's faces, which the potential and the assumed amount of hydrogen set, and the standard errors leave that out. The potential feels no long-range field, and nothing keeps a film unpolarised. So a stack's barriers are for the film's middle, between faces whose own can differ by 2 eV. An insulator that is grown on a sheet may meet it quite differently, and its screening of the sheet's gap isn't included.", "A stack has a gap if r²SCAN gives it over 0.3 eV at its one k-point. The others are averaged in, and the mean is unsound if they are the majority.", "By our own rule, a cell is partly crystallised if its cations' strongest Bragg peak is over half a perfect crystal's. Glassy ones have 0.15 to 0.4 of it, and some lie between.", "The hybrid's gaps of these glasses can miss those of real films by about 2 eV either way. Silica's is 9.9 eV against a measured 8.9 (Afanas'ev and Stesmans, 2000).", "The quick quench leaves defects in some films, such as molecules of water, or silicon with under four anions."], "this_stack": {"electron_barrier_ev": 3.492, "hole_barrier_ev": 2.42, "r2scan_gap_at_one_k_point_ev": 2.092}, "mean_of_all_stacks": {"electron_barrier_ev": 3.667, "hole_barrier_ev": 2.246, "percent_with_a_gap": 100.0}, "partly_crystallised": false, "strongest_bragg_peak_of_the_cations": 0.174, "closest_pair_across_without_hydrogen": {"atoms": "S–O", "angstrom": 2.81}, "hydrogens_on_no_anion": 0, "oxygens_with_two_or_more_hydrogens": 0, "quench_ps": 15.6, "structure_from_learned_potential": {"lattice_angstrom": [[11.0, 0.0, 0.0], [-5.5, 9.526, 0.0], [0.0, 0.0, 24.408]], "sites_fractional": [["Mo", 0.1536, 0.6706, 0.061], ["S", 0.8211, 0.3379, 0.998], ["S", 0.822, 0.3387, 0.1253], ["Mo", 0.3188, 0.0031, 0.0623], ["S", 0.9876, 0.6715, 0.9973], ["S", 0.9885, 0.6713, 0.1252], ["Mo", 0.154, 0.1703, 0.0623], ["S", 0.8215, 0.838, 0.998], ["S", 0.8212, 0.8385, 0.1252], ["Mo", 0.3211, 0.5038, 0.0617], ["S", 0.9888, 0.1709, 0.9982], ["S", 0.9873, 0.1715, 0.1256], ["Mo", 0.4875, 0.8372, 0.0615], ["S", 0.1549, 0.5037, 0.9977], ["S", 0.1541, 0.5046, 0.125], ["Mo", 0.4874, 0.3389, 0.0631], ["S", 0.1546, 0.0049, 0.9982], ["S", 0.1532, 0.0036, 0.1259], ["Mo", 0.6545, 0.671, 0.0615], ["S", 0.3212, 0.3369, 0.9984], ["S", 0.3196, 0.3383, 0.1263], ["Mo", 0.8219, 0.0052, 0.0616], ["S", 0.4874, 0.6702, 0.9978], ["S", 0.4875, 0.6707, 0.1251], ["Mo", 0.6545, 0.171, 0.0621], ["S", 0.3214, 0.8387, 0.9978], ["S", 0.3192, 0.8361, 0.1249], ["Mo", 0.822, 0.5054, 0.0614], ["S", 0.4847, 0.1719, 0.0003], ["S", 0.4868, 0.1697, 0.1262], ["Mo", 0.9881, 0.8377, 0.0616], ["S", 0.6538, 0.5039, 0.9981], ["S", 0.6573, 0.5073, 0.1255], ["Mo", 0.9881, 0.3373, 0.0615], ["S", 0.655, 0.0046, 0.998], ["S", 0.6552, 0.0047, 0.1251], ["Be", 0.9528, 0.5495, 0.3053], ["O", 0.798, 0.787, 0.5536], ["Al", 0.5562, 0.8035, 0.8084], ["O", 0.6678, 0.285, 0.7953], ["O", 0.6177, 0.5194, 0.3669], ["O", 0.2016, 0.9194, 0.3327], ["Be", 0.1558, 0.7756, 0.831], ["O", 0.8484, 0.2396, 0.4297], ["Be", 0.5201, 0.7794, 0.6], ["O", 0.6575, 0.9772, 0.4001], ["O", 0.9003, 0.6272, 0.5609], ["O", 0.0455, 0.2951, 0.6199], ["O", 0.736, 0.5508, 0.8007], ["O", 0.0728, 0.4357, 0.8286], ["Be", 0.0343, 0.5453, 0.8001], ["Be", 0.0729, 0.3311, 0.5592], ["O", 0.355, 0.7824, 0.3257], ["Be", 0.7248, 0.8519, 0.5127], ["Be", 0.3071, 0.4655, 0.2983], ["O", 0.7133, 0.221, 0.3446], ["O", 0.1702, 0.0, 0.6763], ["O", 0.2426, 0.1334, 0.2625], ["O", 0.697, 0.4266, 0.6992], ["Be", 0.137, 0.2386, 0.6405], ["Be", 0.5377, 0.1745, 0.591], ["Al", 0.419, 0.1882, 0.2669], ["Be", 0.6943, 0.8614, 0.3879], ["O", 0.229, 0.0325, 0.5135], ["Be", 0.541, 0.3805, 0.6908], ["O", 0.5902, 0.2504, 0.4333], ["O", 0.9486, 0.4101, 0.2862], ["O", 0.1481, 0.8983, 0.7826], ["Al", 0.5988, 0.5999, 0.429], ["Be", 0.299, 0.4182, 0.4764], ["O", 0.4481, 0.0284, 0.3789], ["Be", 0.304, 0.17, 0.4809], ["Be", 0.1991, 0.2332, 0.2972], ["O", 0.2113, 0.6992, 0.7803], ["Be", 0.7713, 0.1255, 0.3779], ["Al", 0.7318, 0.6016, 0.543], ["O", 0.9039, 0.8274, 0.6416], ["Be", 0.9393, 0.0529, 0.3392], ["Al", 0.5244, 0.1487, 0.7487], ["Be", 0.0383, 0.8393, 0.6632], ["O", 0.8433, 0.9072, 0.3637], ["Be", 0.258, 0.0151, 0.8262], ["Be", 0.1434, 0.9275, 0.4658], ["O", 0.9042, 0.4607, 0.7579], ["O", 0.833, 0.4723, 0.3917], ["Al", 0.8473, 0.0394, 0.7522], ["Be", 0.7363, 0.3083, 0.4036], ["O", 0.4603, 0.0534, 0.2782], ["O", 0.1248, 0.5538, 0.6096], ["O", 0.2795, 0.7484, 0.6794], ["O", 0.6206, 0.7384, 0.6415], ["Be", 0.7693, 0.8053, 0.6196], ["Be", 0.1504, 0.0781, 0.3959], ["O", 0.3869, 0.0808, 0.615], ["O", 0.8899, 0.207, 0.7774], ["Be", 0.5617, 0.2424, 0.8457], ["Be", 0.3186, 0.6774, 0.7376], ["O", 0.7829, 0.0193, 0.5084], ["O", 0.0825, 0.5403, 0.443], ["O", 0.8831, 0.1508, 0.3307], ["O", 0.57, 0.14, 0.8927], ["O", 0.1689, 0.3351, 0.4341], ["Al", 0.1956, 0.8108, 0.7295], ["Be", 0.6282, 0.9715, 0.524], ["O", 0.9673, 0.2941, 0.5155], ["Be", 0.1232, 0.0864, 0.7136], ["Be", 0.4867, 0.3852, 0.3441], ["O", 0.0746, 0.6454, 0.3491], ["Be", 0.1407, 0.8018, 0.3745], ["O", 0.849, 0.6058, 0.3027], ["O", 0.3381, 0.3669, 0.3386], ["O", 0.4428, 0.2265, 0.71], ["O", 0.4928, 0.857, 0.2206], ["Al", 0.3972, 0.6809, 0.3858], ["Be", 0.2103, 0.706, 0.4642], ["O", 0.4809, 0.8537, 0.8565], ["O", 0.4915, 0.7687, 0.7413], ["Be", 0.7603, 0.803, 0.8279], ["Be", 0.8536, 0.2652, 0.3112], ["O", 0.4375, 0.5994, 0.2725], ["O", 0.6035, 0.6801, 0.8373], ["Be", 0.4471, 0.1722, 0.397], ["O", 0.6671, 0.1864, 0.6187], ["O", 0.4656, 0.4638, 0.6766], ["O", 0.3844, 0.98, 0.7151], ["Be", 0.0946, 0.4359, 0.2639], ["O", 0.9933, 0.0101, 0.7505], ["O", 0.167, 0.3484, 0.2702], ["O", 0.7118, 0.7302, 0.2681], ["Al", 0.0304, 0.3651, 0.45], ["Be", 0.8808, 0.6592, 0.8262], ["O", 0.1054, 0.8435, 0.5917], ["O", 0.7411, 0.9206, 0.8034], ["Be", 0.2023, 0.6352, 0.3238], ["O", 0.379, 0.6309, 0.6069], ["Be", 0.408, 0.8919, 0.6711], ["Al", 0.5672, 0.5102, 0.8212], ["O", 0.5521, 0.2653, 0.5395], ["Be", 0.9913, 0.5588, 0.4017], ["O", 0.5362, 0.9105, 0.6423], ["Al", 0.2234, 0.034, 0.5867], ["Be", 0.5274, 0.3928, 0.5267], ["Be", 0.1391, 0.9958, 0.2971], ["Be", 0.2767, 0.42, 0.3876], ["Be", 0.7452, 0.4386, 0.7646], ["Be", 0.6032, 0.8417, 0.6874], ["O", 0.4894, 0.2489, 0.3364], ["Al", 0.3215, 0.4125, 0.7208], ["Be", 0.8455, 0.1652, 0.4885], ["O", 0.5768, 0.8206, 0.5404], ["Al", 0.3761, 0.717, 0.2582], ["Be", 0.3462, 0.083, 0.678], ["Be", 0.3565, 0.9374, 0.3252], ["Be", 0.2581, 0.5875, 0.5625], ["Be", 0.6705, 0.0726, 0.6617], ["Be", 0.7344, 0.3096, 0.665], ["O", 0.6404, 0.5184, 0.4831], ["Be", 0.5743, 0.1934, 0.4911], ["O", 0.1817, 0.2433, 0.7005], ["O", 0.4106, 0.5376, 0.4336], ["O", 0.893, 0.4202, 0.6565], ["O", 0.0388, 0.9617, 0.4356], ["Be", 0.0099, 0.9052, 0.7871], ["O", 0.2519, 0.5333, 0.3543], ["O", 0.5048, 0.3483, 0.8573], ["Be", 0.3628, 0.2914, 0.8268], ["O", 0.3627, 0.3226, 0.5047], ["Al", 0.0803, 0.6705, 0.5727], ["O", 0.1916, 0.6005, 0.2589], ["O", 0.0985, 0.1023, 0.3395], ["Al", 0.4333, 0.9745, 0.8663], ["Be", 0.9984, 0.2741, 0.823], ["O", 0.572, 0.5069, 0.5796], ["Be", 0.7588, 0.5273, 0.3533], ["O", 0.0244, 0.7097, 0.6969], ["O", 0.5236, 0.3516, 0.238], ["O", 0.3936, 0.4181, 0.7873], ["O", 0.3739, 0.7761, 0.4372], ["O", 0.6827, 0.1756, 0.7143], ["O", 0.7506, 0.9896, 0.6913], ["Be", 0.2642, 0.6097, 0.6528], ["Be", 0.5536, 0.14, 0.3305], ["Be", 0.8845, 0.8826, 0.4206], ["Be", 0.0127, 0.4112, 0.6355], ["Be", 0.8571, 0.7398, 0.2806], ["O", 0.2334, 0.1463, 0.8333], ["Al", 0.5028, 0.9556, 0.4308], ["Be", 0.2791, 0.3188, 0.556], ["O", 0.2138, 0.6874, 0.5278], ["O", 0.0071, 0.6444, 0.839], ["O", 0.036, 0.1887, 0.8617], ["O", 0.259, 0.5281, 0.7087], ["O", 0.899, 0.8089, 0.8285], ["O", 0.4296, 0.0911, 0.813], ["Be", 0.7986, 0.2742, 0.7617], ["Be", 0.9192, 0.5368, 0.6993], ["O", 0.5525, 0.0415, 0.4955], ["O", 0.2516, 0.9016, 0.8714], ["O", 0.2029, 0.1915, 0.5934], ["O", 0.3021, 0.1489, 0.4193], ["Be", 0.5185, 0.5707, 0.6276], ["Be", 0.5773, 0.6709, 0.3043], ["O", 0.1489, 0.8031, 0.4385], ["O", 0.7293, 0.7849, 0.448], ["O", 0.5671, 0.7233, 0.363], ["Be", 0.9366, 0.7857, 0.5837], ["O", 0.2316, 0.4292, 0.5385], ["O", 0.995, 0.8784, 0.2643], ["H", 0.4878, 0.3811, 0.2081], ["H", 0.4988, 0.9439, 0.2332], ["H", 0.6817, 0.7144, 0.2304], ["H", 0.9849, 0.9214, 0.2315], ["H", 0.9572, 0.1009, 0.8729], ["H", 0.1475, 0.151, 0.8452], ["H", 0.1325, 0.4742, 0.8599], ["H", 0.6349, 0.1597, 0.9221]]}, "structure_after_r2scan": {"lattice_angstrom": [[11.0, 0.0, 0.0], [-5.5, 9.526, 0.0], [0.0, 0.0, 24.408]], "sites_fractional": [["Mo", 0.0947, 0.673, 0.0686], ["S", 0.7615, 0.3404, 0.0037], ["S", 0.7612, 0.3399, 0.1319], ["Mo", 0.2611, 0.0057, 0.069], ["S", 0.9289, 0.6736, 0.0041], ["S", 0.9274, 0.6727, 0.1324], ["Mo", 0.0948, 0.1733, 0.068], ["S", 0.7612, 0.8398, 0.0041], ["S", 0.7612, 0.8401, 0.1322], ["Mo", 0.2607, 0.5053, 0.0678], ["S", 0.9279, 0.1727, 0.0039], ["S", 0.9282, 0.1736, 0.1323], ["Mo", 0.4275, 0.8394, 0.0688], ["S", 0.0943, 0.5067, 0.004], ["S", 0.0934, 0.5043, 0.1318], ["Mo", 0.4274, 0.3398, 0.0683], ["S", 0.0953, 0.006, 0.0043], ["S", 0.0937, 0.0066, 0.132], ["Mo", 0.5942, 0.6734, 0.0681], ["S", 0.2613, 0.3392, 0.0037], ["S", 0.2612, 0.3396, 0.1322], ["Mo", 0.7617, 0.0068, 0.0683], ["S", 0.4275, 0.6733, 0.0041], ["S", 0.4259, 0.671, 0.1319], ["Mo", 0.5945, 0.1739, 0.0676], ["S", 0.2613, 0.8397, 0.005], ["S", 0.2613, 0.839, 0.1333], ["Mo", 0.7616, 0.5068, 0.0679], ["S", 0.4257, 0.1724, 0.0047], ["S", 0.429, 0.1736, 0.1327], ["Mo", 0.9277, 0.8394, 0.068], ["S", 0.5942, 0.5067, 0.0041], ["S", 0.595, 0.5073, 0.1317], ["Mo", 0.9274, 0.3392, 0.0678], ["S", 0.5942, 0.005, 0.0047], ["S", 0.5954, 0.0092, 0.1313], ["Be", 0.9706, 0.5516, 0.2982], ["O", 0.8116, 0.789, 0.5521], ["Al", 0.5645, 0.8039, 0.8078], ["O", 0.676, 0.2816, 0.7973], ["O", 0.6315, 0.5311, 0.3539], ["O", 0.2183, 0.9172, 0.3268], ["Be", 0.1637, 0.7745, 0.8318], ["O", 0.8635, 0.2407, 0.4257], ["Be", 0.5289, 0.777, 0.5983], ["O", 0.6713, 0.9797, 0.3966], ["O", 0.9128, 0.6287, 0.5565], ["O", 0.0531, 0.2934, 0.6175], ["O", 0.7434, 0.5488, 0.8007], ["O", 0.0784, 0.4318, 0.8319], ["Be", 0.0411, 0.5417, 0.8026], ["Be", 0.0822, 0.3337, 0.557], ["O", 0.3728, 0.7807, 0.3233], ["Be", 0.7398, 0.8539, 0.5111], ["Be", 0.318, 0.4609, 0.2977], ["O", 0.7299, 0.2246, 0.3406], ["O", 0.1778, 0.9927, 0.6788], ["O", 0.2573, 0.1326, 0.2586], ["O", 0.6984, 0.4159, 0.7007], ["Be", 0.1408, 0.2317, 0.6379], ["Be", 0.5487, 0.1756, 0.5906], ["Al", 0.4319, 0.185, 0.2656], ["Be", 0.7086, 0.8642, 0.3863], ["O", 0.2463, 0.0306, 0.5104], ["Be", 0.5439, 0.3701, 0.6917], ["O", 0.6051, 0.2505, 0.4309], ["O", 0.9666, 0.4118, 0.2803], ["O", 0.1562, 0.8948, 0.7845], ["Al", 0.6105, 0.6023, 0.4236], ["Be", 0.3103, 0.4145, 0.4745], ["O", 0.4616, 0.0269, 0.3757], ["Be", 0.3201, 0.17, 0.479], ["Be", 0.2133, 0.2319, 0.2947], ["O", 0.2208, 0.6972, 0.7804], ["Be", 0.7865, 0.1278, 0.3743], ["Al", 0.7465, 0.6048, 0.5371], ["O", 0.9126, 0.8231, 0.6408], ["Be", 0.9533, 0.0528, 0.3361], ["Al", 0.5322, 0.1452, 0.7497], ["Be", 0.0436, 0.8358, 0.666], ["O", 0.8575, 0.9104, 0.3627], ["Be", 0.2658, 0.0134, 0.8274], ["Be", 0.1575, 0.9277, 0.4622], ["O", 0.9125, 0.4587, 0.7599], ["O", 0.8432, 0.4771, 0.3862], ["Al", 0.8571, 0.0377, 0.7517], ["Be", 0.7487, 0.312, 0.3994], ["O", 0.48, 0.0546, 0.2741], ["O", 0.1295, 0.5518, 0.6064], ["O", 0.2865, 0.7472, 0.6788], ["O", 0.6296, 0.7332, 0.6404], ["Be", 0.7793, 0.8035, 0.618], ["Be", 0.1641, 0.0835, 0.3944], ["O", 0.3967, 0.0829, 0.615], ["O", 0.8997, 0.2042, 0.7786], ["Be", 0.5668, 0.2425, 0.8465], ["Be", 0.3257, 0.6742, 0.7361], ["O", 0.797, 0.0209, 0.5051], ["O", 0.0938, 0.5395, 0.4375], ["O", 0.8968, 0.1505, 0.3262], ["O", 0.5664, 0.1435, 0.8975], ["O", 0.1801, 0.3302, 0.4319], ["Al", 0.2062, 0.8115, 0.7301], ["Be", 0.6419, 0.9721, 0.5219], ["O", 0.9778, 0.2974, 0.5127], ["Be", 0.1326, 0.084, 0.7136], ["Be", 0.5032, 0.386, 0.3256], ["O", 0.0895, 0.6441, 0.3433], ["Be", 0.155, 0.8011, 0.3692], ["O", 0.8662, 0.6065, 0.2944], ["O", 0.3477, 0.3595, 0.3362], ["O", 0.4443, 0.2194, 0.7125], ["O", 0.5476, 0.8556, 0.2286], ["Al", 0.4082, 0.6768, 0.3844], ["Be", 0.2206, 0.7052, 0.46], ["O", 0.4987, 0.8628, 0.8567], ["O", 0.4998, 0.7673, 0.7404], ["Be", 0.7669, 0.7994, 0.8267], ["Be", 0.8704, 0.2672, 0.3066], ["O", 0.4581, 0.5893, 0.2753], ["O", 0.6092, 0.6783, 0.8361], ["Be", 0.4607, 0.1737, 0.3945], ["O", 0.6769, 0.1875, 0.6199], ["O", 0.473, 0.4556, 0.6737], ["O", 0.3946, 0.977, 0.7156], ["Be", 0.114, 0.4371, 0.2588], ["O", 0.0037, 0.0092, 0.7514], ["O", 0.1813, 0.3458, 0.2665], ["O", 0.7274, 0.7304, 0.2689], ["Al", 0.0441, 0.3656, 0.4469], ["Be", 0.8884, 0.657, 0.8268], ["O", 0.1172, 0.8435, 0.5892], ["O", 0.7496, 0.9178, 0.8022], ["Be", 0.2197, 0.6346, 0.3195], ["O", 0.384, 0.6383, 0.6035], ["Be", 0.4181, 0.8886, 0.6716], ["Al", 0.5733, 0.5091, 0.8194], ["O", 0.5638, 0.2632, 0.5374], ["Be", 0.003, 0.5584, 0.396], ["O", 0.5468, 0.9093, 0.6422], ["Al", 0.2359, 0.0321, 0.5831], ["Be", 0.5404, 0.3921, 0.5243], ["Be", 0.1537, 0.9944, 0.2933], ["Be", 0.2911, 0.4147, 0.3857], ["Be", 0.7526, 0.4354, 0.7651], ["Be", 0.6138, 0.8399, 0.6865], ["O", 0.5018, 0.2444, 0.3351], ["Al", 0.3282, 0.4096, 0.7176], ["Be", 0.8584, 0.167, 0.4851], ["O", 0.5922, 0.8225, 0.5395], ["Al", 0.4068, 0.7132, 0.2586], ["Be", 0.353, 0.0784, 0.6783], ["Be", 0.3737, 0.9359, 0.3215], ["Be", 0.2667, 0.5887, 0.5592], ["Be", 0.6801, 0.0712, 0.6621], ["Be", 0.7443, 0.3095, 0.6665], ["O", 0.6498, 0.5181, 0.4781], ["Be", 0.5886, 0.1929, 0.4888], ["O", 0.1885, 0.2393, 0.698], ["O", 0.4207, 0.5316, 0.4311], ["O", 0.9046, 0.4184, 0.6596], ["O", 0.0534, 0.9658, 0.434], ["Be", 0.0188, 0.9042, 0.7884], ["O", 0.2647, 0.5297, 0.3518], ["O", 0.5095, 0.3483, 0.8559], ["Be", 0.3685, 0.2899, 0.8246], ["O", 0.374, 0.3208, 0.5038], ["Al", 0.0909, 0.6714, 0.569], ["O", 0.2196, 0.6014, 0.2548], ["O", 0.1123, 0.1, 0.3364], ["Al", 0.4422, 0.9763, 0.8676], ["Be", 0.005, 0.2699, 0.8255], ["O", 0.5919, 0.5086, 0.5767], ["Be", 0.7735, 0.5316, 0.3449], ["O", 0.033, 0.7075, 0.6989], ["O", 0.5291, 0.372, 0.2557], ["O", 0.4008, 0.4164, 0.7845], ["O", 0.3856, 0.7748, 0.4347], ["O", 0.6902, 0.1698, 0.7162], ["O", 0.7623, 0.9876, 0.6904], ["Be", 0.2722, 0.611, 0.65], ["Be", 0.5693, 0.1399, 0.3283], ["Be", 0.8986, 0.8852, 0.4195], ["Be", 0.0207, 0.4096, 0.634], ["Be", 0.8727, 0.7414, 0.2731], ["O", 0.2399, 0.1445, 0.8337], ["Al", 0.5157, 0.9544, 0.4278], ["Be", 0.2857, 0.3144, 0.5541], ["O", 0.221, 0.6852, 0.5235], ["O", 0.0152, 0.6427, 0.8405], ["O", 0.0387, 0.184, 0.8657], ["O", 0.2673, 0.5264, 0.7056], ["O", 0.9064, 0.8065, 0.8292], ["O", 0.4363, 0.0893, 0.8138], ["Be", 0.8061, 0.2693, 0.7635], ["Be", 0.94, 0.5379, 0.7018], ["O", 0.5648, 0.04, 0.4928], ["O", 0.2605, 0.8997, 0.873], ["O", 0.2076, 0.1848, 0.5907], ["O", 0.3158, 0.1491, 0.4174], ["Be", 0.5452, 0.5656, 0.6274], ["Be", 0.5992, 0.6474, 0.3104], ["O", 0.16, 0.8028, 0.4331], ["O", 0.7456, 0.7856, 0.4471], ["O", 0.581, 0.7209, 0.3656], ["Be", 0.9491, 0.7851, 0.5826], ["O", 0.2415, 0.4274, 0.5363], ["O", 0.0103, 0.882, 0.2593], ["H", 0.5175, 0.4286, 0.2284], ["H", 0.5528, 0.9438, 0.2383], ["H", 0.7094, 0.7916, 0.246], ["H", 0.0097, 0.9263, 0.2252], ["H", 0.9596, 0.0933, 0.8739], ["H", 0.1553, 0.1485, 0.8472], ["H", 0.1361, 0.4693, 0.8639], ["H", 0.6436, 0.1633, 0.9212]]}, "definitions": "The barrier for holes is the channel's valence edge less the insulator's, and that for electrons is the insulator's conduction edge less the channel's. By our own rule, the glass's valence edge passes over one filled level for every 20 anions, which in oxides usually puts it 0.2 to 0.7 eV under the highest, and with nitrogen can put it further. Its conduction edge passes over up to as many empty levels that are spread over fewer than ten atoms.", "run_times": ["r²SCAN and HSE06 on the channel in our DFT code, 2 runs (3 to 12 atoms): 8 to 30 s each on 16 vCPUs (AMD EPYC, Intel Xeon).", "melt, quench and vibrations of the glass with PET-MAD, 6 runs (147 atoms): 2,526 to 6,368 s each on 4 vCPUs (AMD EPYC).", "r²SCAN relaxation of the glass in our DFT code, 6 runs (147 atoms): 114 to 233 s each on 16 vCPUs (AMD EPYC).", "levels of the glass in our DFT code, once with HSE06 and twice with dielectric-dependent PBE0, 6 runs (147 atoms): 139 to 283 s each on 16 vCPUs (AMD EPYC, Intel Xeon).", "melt and quench of the film with PET-MAD, 16 runs (180 atoms): 2,249 to 5,730 s each on 4 vCPUs (AMD EPYC, Intel Xeon).", "relaxation of the sheet on the film with PET-MAD and D3, 16 runs (216 atoms): 363 to 1,248 s each on 4 vCPUs (AMD EPYC).", "r²SCAN+rVV10 relaxation of the stack in our DFT code, 16 runs (216 atoms): 49 to 238 s each on 16 vCPUs (AMD EPYC, Intel Xeon)."]}